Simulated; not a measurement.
{"formula": "V9Mn2", "space_group": "C2/m", "property": "optical response and colour of a metal", "method": {"name": "r²SCAN", "program": "dft", "known_error": "In our tests on 21 metals, its reflectance near 633 nm missed the measured one by 4 percentage points in the median, but by 19 to 28 in copper, TiN and AuAl₂, and in an earlier test by 38 in VN."}, "notes": ["The spectrum is that of independent particles, without local fields or spin–orbit coupling. The free electrons' damping isn't calculated, but taken as 0.1 eV. The transitions between bands are smeared by 0.1 eV, and their lifetimes, which would smooth peaks and dips, are left out.", "A reflectance is a flat surface's at normal incidence, and the colour is that of its mirror reflection in daylight. They and ε are means over polarisations. The film is free-standing and has that mean ε, and the sunlight is AM1.5G. The sphere is far smaller than the wavelength, and a value for a range is a mean over photon energy. The dip is the lowest clear local minimum from 390 to 750 nm, and its place is only rough.", "The lowest plasmon is taken as the first energy at which ε₁ rises through zero with an ε₂ under 2, or under 5 if that zero is sharp. The strongest peak of energy loss can lie far higher. Over 8 eV ε₁ often grazes zero, so the plasmon can be many eV wide, and another zero could have counted. Its energy hasn't been tested against measurement."], "structure": {"cell": {"a": 12.067, "b": 4.097, "c": 6.44, "beta": 119.42}, "sites": [["V", "2a", 0, 0, 0], ["V", "4i", 0.0964, 0, 0.4574], ["V", "4i", 0.1817, 0, 0.9186], ["V", "4i", 0.3592, 0, 0.8049], ["V", "4i", 0.4495, 0, 0.2742], ["Mn", "4i", 0.2739, 0, 0.3657]], "relaxed_in": "r²SCAN", "starting_structure": "a guess, made by putting other elements into another crystal's structure, and relaxing or resizing it with learned potentials"}, "values": {"unscreened_plasma_energy_of_free_electrons_eV": 4.93, "least_unscreened_plasma_energy_over_polarisations_eV": 4.62, "polarisation_of_plasmon_and_onset": "in the direction in which the crystal conducts best", "lowest_plasmon_eV": 10.71, "interband_onset_eV": null, "reflectance_percent": {"450 nm": 56, "550 nm": 60, "633 nm": 60, "650 nm": 60}, "permittivity_at_633_nm": {"ε1": 1.6, "ε2": 31}, "dip_in_reflectance": {"wavelength_nm": 420, "reflectance_percent": 56}, "interband_ε2": {"0.5 eV": 89, "0.75 eV": 46, "1 eV": 37, "1.25 eV": 33, "1.5 eV": 31, "2 eV": 30, "3 eV": 25, "5 eV": 9.7}, "colour_CIELAB": {"L*": 81, "a*": 0, "b*": 3, "C*": 3}, "sunlight_absorbed_by_an_opaque_piece_percent": 36, "daylight_through_a_10_nm_film_percent": 14, "width_of_hyperbolic_range_eV": 0.0, "absorption_of_a_small_sphere_in_water_um2_per_um3": {"400 to 700 nm": 9.5, "700 to 1350 nm": 4.1}, "mean_interband_ε2_from_800_to_2500_nm": 43}, "ground_state": {"method": "r²SCAN", "program": "dft", "energy_above_hull_meV_per_atom": 16, "magnetic_order": "none"}, "notes_on_the_results": {"notes": ["The free electrons' plasma energy is 4.93 eV (5.2 along b, 5.0 at 51° from c and 4.6 at 21° from a). The plasmon is given for light polarised in the direction in which the crystal conducts best. That polarisation's ε₁ first rises through zero at 1.60 eV, but with an ε₂ of 32 that is too damped to count as a plasmon. The lowest zero that is sharp, or has little loss, is the plasmon at 10.71 eV.", "Up to 8 eV, the mean ε₂ of the transitions between bands has a local peak of 6.3 at 7.3 eV. For light polarised in the direction in which the crystal conducts best, the ε₂ of the transitions between bands is already over 1 at 0.3 eV, the lowest energy that is looked at, so no onset is given. A clear window, in which it stays under 1 just above the plasmon, is looked for only where the plasmon lies under 5 eV.", "The absorption of a small sphere of it in water has no strong, clear peak between 0.5 and 5 eV, but rises to 28 μm² per μm³ by 5 eV. The sphere's plasmon needs ε₁ near −3.5 and a small ε₂.", "From 2.08 eV to 2.69 eV, ε₁ is negative for one polarisation and positive for another, and that is the widest of several such stretches. But to count as hyperbolic it has to be larger in size than ε₂ in both, and no such range is 0.05 eV wide. Within that stretch it comes nearest at 2.19 eV, where ε is −0.78 + 30i perpendicular to the bc plane and 0.75 + 29i along c."]}, "run_times": {"this_property": ["r²SCAN single point with independent-particle optics (11 atoms, 480 k-points, 240-point k-mesh for the optics, 175 bands, k·p interpolation between the k-points): 58 s on 16 vCPUs (AMD EPYC)."]}}